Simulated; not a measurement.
{"formula": "Pb5Zr3Ti2O15", "space_group": "R3m", "property": "infrared spectrum", "method": {"name": "r²SCAN, from the harmonic vibrations at Γ and the Born charges", "program": "dft", "known_error": "In our tests of r²SCAN on 200 measured infrared and Raman lines of 41 crystals, half of the frequencies were within 1.6% and nine in ten within 7%, soft ones worst, but no intensity was compared with a measurement."}, "notes": ["By symmetry, the optical modes are 19A1 + 24E, seen in both Raman and infrared spectra; and 5A2, seen in neither.", "Only a few kinds of bond are examined in naming a mode's motion, so it may also stretch others.", "The lines are at their harmonic, transverse frequencies, and a negative one is imaginary. Stability away from Γ wasn't calculated. Intensities are areas, averaged over directions and for a mole of the formula as it's written. A relative one has the largest as 100, and is null where symmetry forbids the line. Brackets give the direction of the field that is absorbed. Only the main shares of the kinetic energy are given.", "r²SCAN can greatly overstate the polar distortion of a salt of Pb or Bi, and the frequencies and the static permittivity may then be well off.", "The values leave out spin–orbit coupling.", "The remaining notes are on the crystal's structure and ground state.", "In a wide-gap oxide of Ti, V, Nb, Ta, Mo or W, the gap in r²SCAN is typically 0 to 15% below the measured edge of absorption, by our tests.", "With spin–orbit coupling a gap in r²SCAN is usually too narrow, so it needn't be nearer the real one than the gap without."], "caution": "Some of these results are doubtful; see the notes after them.", "structure": {"cell": {"a": 5.77, "c": 35.955}, "sites": [["Pb", "3a", 0, 0, 0], ["Pb", "3a", 0, 0, 0.1932], ["Pb", "3a", 0, 0, 0.3977], ["Pb", "3a", 0, 0, 0.5971], ["Pb", "3a", 0, 0, 0.7919], ["Zr", "3a", 0, 0, 0.2868], ["Zr", "3a", 0, 0, 0.6895], ["Zr", "3a", 0, 0, 0.8849], ["Ti", "3a", 0, 0, 0.0899], ["Ti", "3a", 0, 0, 0.487], ["O", "9b", 0.1657, 0.8343, 0.511], ["O", "9b", 0.1689, 0.8311, 0.1141], ["O", "9b", 0.1742, 0.8258, 0.9124], ["O", "9b", 0.1749, 0.8251, 0.315], ["O", "9b", 0.177, 0.823, 0.7174]], "relaxed_in": "r²SCAN", "starting_structure": "a calculated one from the Materials Project"}, "values": {"infrared_active_lines": 43, "strongest_line_cm-1": null, "as_calculated_for_the_unstable_structure": {"strongest_line_cm-1": 205, "its_intensity_km_per_mol": 8357, "total_intensity_km_per_mol": 39028, "highest_polar_longitudinal_frequency_cm-1": 820, "lines": [{"frequency_cm-1": -33, "symmetry": "E (⊥ c)", "relative_intensity": 21, "raman_active": true, "kinetic_energy": "Pb 80%"}, {"frequency_cm-1": 30, "symmetry": "E (⊥ c)", "relative_intensity": 0, "raman_active": true, "kinetic_energy": "Pb 91%"}, {"frequency_cm-1": 34, "symmetry": "A2", "relative_intensity": null, "raman_active": false, "kinetic_energy": "O 100%"}, {"frequency_cm-1": 42, "symmetry": "E (⊥ c)", "relative_intensity": 0, "raman_active": true, "kinetic_energy": "Pb 92%"}, {"frequency_cm-1": 49, "symmetry": "E (⊥ c)", "relative_intensity": 1, "raman_active": true, "kinetic_energy": "Pb 93%"}, {"frequency_cm-1": 66, "symmetry": "A2", "relative_intensity": null, "raman_active": false, "kinetic_energy": "O 100%"}, {"frequency_cm-1": 73, "symmetry": "E (⊥ c)", "relative_intensity": 59, "raman_active": true, "kinetic_energy": "O 46%, Pb 43%"}, {"frequency_cm-1": 82, "symmetry": "A1 (∥ c)", "relative_intensity": 0, "raman_active": true, "kinetic_energy": "Pb 95%"}, {"frequency_cm-1": 85, "symmetry": "A1 (∥ c)", "relative_intensity": 0, "raman_active": true, "kinetic_energy": "Pb 94%"}, {"frequency_cm-1": 88, "symmetry": "A1 (∥ c)", "relative_intensity": 0, "raman_active": true, "kinetic_energy": "Pb 94%"}, {"frequency_cm-1": 95, "symmetry": "A1 (∥ c)", "relative_intensity": 0, "raman_active": true, "kinetic_energy": "Pb 96%"}, {"frequency_cm-1": 135, "symmetry": "E (⊥ c)", "relative_intensity": 3, "raman_active": true, "kinetic_energy": "O 65%, Zr 22%"}, {"frequency_cm-1": 137, "symmetry": "E (⊥ c)", "relative_intensity": 0, "raman_active": true, "kinetic_energy": "O 67%, Zr 22%"}, {"frequency_cm-1": 139, "symmetry": "A1 (∥ c)", "relative_intensity": 5, "raman_active": true, "kinetic_energy": "Zr 38%, Pb 36%, O 20%"}, {"frequency_cm-1": 143, "symmetry": "A2", "relative_intensity": null, "raman_active": false, "kinetic_energy": "O 100%"}, {"frequency_cm-1": 148, "symmetry": "E (⊥ c)", "relative_intensity": 2, "raman_active": true, "kinetic_energy": "O 88%"}, {"frequency_cm-1": 165, "symmetry": "E (⊥ c)", "relative_intensity": 0, "raman_active": true, "kinetic_energy": "O 90%"}, {"frequency_cm-1": 170, "symmetry": "A2", "relative_intensity": null, "raman_active": false, "kinetic_energy": "O 100%"}, {"frequency_cm-1": 191, "symmetry": "A1 (∥ c)", "relative_intensity": 2, "raman_active": true, "kinetic_energy": "Zr 68%, O 18%"}, {"frequency_cm-1": 205, "symmetry": "E (⊥ c)", "relative_intensity": 100, "raman_active": true, "kinetic_energy": "O 48%, Zr 38%"}, {"frequency_cm-1": 205, "symmetry": "A1 (∥ c)", "relative_intensity": 7, "raman_active": true, "kinetic_energy": "Zr 36%, Ti 31%, O 29%"}, {"frequency_cm-1": 222, "symmetry": "A2", "relative_intensity": null, "raman_active": false, "kinetic_energy": "O 100%"}, {"frequency_cm-1": 228, "symmetry": "E (⊥ c)", "relative_intensity": 7, "raman_active": true, "kinetic_energy": "Zr 51%, O 42%"}, {"frequency_cm-1": 240, "symmetry": "E (⊥ c)", "relative_intensity": 24, "raman_active": true, "kinetic_energy": "Zr 42%, Ti 29%, O 27%"}, {"frequency_cm-1": 265, "symmetry": "E (⊥ c)", "relative_intensity": 4, "raman_active": true, "kinetic_energy": "Zr 60%, O 21%, Ti 17%"}, {"frequency_cm-1": 268, "symmetry": "A1 (∥ c)", "relative_intensity": 63, "raman_active": true, "kinetic_energy": "O 50%, Zr 40%"}, {"frequency_cm-1": 280, "symmetry": "E (⊥ c)", "relative_intensity": 3, "raman_active": true, "kinetic_energy": "O 79%, Ti 18%"}, {"frequency_cm-1": 291, "symmetry": "E (⊥ c)", "relative_intensity": 12, "raman_active": true, "kinetic_energy": "O 65%, Ti 33%"}, {"frequency_cm-1": 296, "symmetry": "A1 (∥ c)", "relative_intensity": 18, "raman_active": true, "kinetic_energy": "Zr 53%, Ti 27%, O 17%"}, {"frequency_cm-1": 312, "symmetry": "E (⊥ c)", "relative_intensity": 1, "raman_active": true, "kinetic_energy": "O 93%"}, {"frequency_cm-1": 315, "symmetry": "A1 (∥ c)", "relative_intensity": 0, "raman_active": true, "kinetic_energy": "Ti 60%, O 23%"}, {"frequency_cm-1": 318, "symmetry": "E (⊥ c)", "relative_intensity": 5, "raman_active": true, "kinetic_energy": "O 90%"}, {"frequency_cm-1": 335, "symmetry": "E (⊥ c)", "relative_intensity": 1, "raman_active": true, "kinetic_energy": "O 96%"}, {"frequency_cm-1": 360, "symmetry": "E (⊥ c)", "relative_intensity": 1, "raman_active": true, "kinetic_energy": "O 95%"}, {"frequency_cm-1": 404, "symmetry": "A1 (∥ c)", "relative_intensity": 0, "raman_active": true, "kinetic_energy": "O 86%"}, {"frequency_cm-1": 411, "symmetry": "A1 (∥ c)", "relative_intensity": 0, "raman_active": true, "kinetic_energy": "O 93%"}, {"frequency_cm-1": 453, "symmetry": "A1 (∥ c)", "relative_intensity": 0, "raman_active": true, "kinetic_energy": "O 85%"}, {"frequency_cm-1": 466, "symmetry": "A1 (∥ c)", "relative_intensity": 1, "raman_active": true, "kinetic_energy": "O 81%"}, {"frequency_cm-1": 477, "symmetry": "E (⊥ c)", "relative_intensity": 39, "raman_active": true, "kinetic_energy": "O 90%", "motion": "stretches Ti–O"}, {"frequency_cm-1": 514, "symmetry": "E (⊥ c)", "relative_intensity": 4, "raman_active": true, "kinetic_energy": "O 90%", "motion": "stretches Ti–O"}, {"frequency_cm-1": 524, "symmetry": "E (⊥ c)", "relative_intensity": 44, "raman_active": true, "kinetic_energy": "O 80%, Ti 19%", "motion": "stretches Ti–O"}, {"frequency_cm-1": 552, "symmetry": "E (⊥ c)", "relative_intensity": 9, "raman_active": true, "kinetic_energy": "O 91%"}, {"frequency_cm-1": 555, "symmetry": "A1 (∥ c)", "relative_intensity": 26, "raman_active": true, "kinetic_energy": "O 97%", "motion": "stretches Ti–O"}, {"frequency_cm-1": 579, "symmetry": "E (⊥ c)", "relative_intensity": 0, "raman_active": true, "kinetic_energy": "O 93%"}, {"frequency_cm-1": 720, "symmetry": "A1 (∥ c)", "relative_intensity": 2, "raman_active": true, "kinetic_energy": "O 94%", "motion": "stretches Ti–O"}, {"frequency_cm-1": 736, "symmetry": "A1 (∥ c)", "relative_intensity": 1, "raman_active": true, "kinetic_energy": "O 93%", "motion": "stretches Ti–O"}, {"frequency_cm-1": 785, "symmetry": "A1 (∥ c)", "relative_intensity": 0, "raman_active": true, "kinetic_energy": "O 97%", "motion": "stretches Ti–O"}, {"frequency_cm-1": 820, "symmetry": "A1 (∥ c)", "relative_intensity": 0, "raman_active": true, "kinetic_energy": "O 98%"}]}}, "ground_state": {"method": "r²SCAN", "program": "dft", "energy_above_hull_meV_per_atom": 38, "magnetic_order": "none"}, "notes_on_the_results": {"notes": ["No line or strength counts as a value, since the structure is unstable.", "The Born charges, as means over directions and each element's atoms, are 3.48 for Pb, 5.90 for Zr, 5.81 for Ti and −3.11 for O. A line's dipole needn't follow from the mean Born charges, since their principal values run from −5.11 to −2.06 for O.", "An imaginary frequency means that in r²SCAN the crystal would distort along that vibration. Moving the atoms along the vibration at 33i cm⁻¹ would lower the space group to Cm, or further, depending on how its components are combined.", "The remaining notes are on the crystal's structure and ground state.", "Another structure of this formula, one from the Materials Project in space group Cm, lies 7 meV per atom below the crystal."]}, "run_times": {"this_property": ["r²SCAN DFPT Γ-point phonons, permittivity and Born charges with their ground state (25 atoms, 32 k-points, further k-points of its own for the field's response): 1.7 min on 16 vCPUs (AMD EPYC).", "r²SCAN DFPT Γ-point phonons with their ground state (25 atoms, 100 k-points): 91 s on 16 vCPUs (AMD EPYC).", "Together these used 51 vCPU-minutes."]}}